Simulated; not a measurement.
{"formula": "LaYSc2", "space_group": "Amm2", "property": "orbital make-up of the electronic states", "method": {"name": "r²SCAN, with Löwdin's projections of the states", "program": "our DFT code", "known_error": "In our tests on 61 crystals, our DFT code and VASP agreed within 0.05 eV on a centre and 1 point on a share nine times in ten, but another choice of orbitals often changes a share by 10 to 60% of itself, and typically moves a centre by 0.1 eV, or by 0.3 for an early metal's d and 0.7 for a metal's p."}, "notes": ["Our DFT code projects the states on free atoms' orbitals, made orthogonal by Löwdin's method, and our own script averages over energy, so counts and shares are approximate.", "A shell's centre is the mean energy of the middle 80% of its filled states, over all its element's atoms, and its marks are the means around their 10% and 90% points. Its count includes its share of the bonds, so a formally empty shell has one too.", "Energies are from the Fermi level, and states are counted down to −12 eV, or −17 for La 5d, Y 4d and Sc 3d. A shell may have gaps between its marks, so its centre is a mean and needn't be a level. Weight in a distant band can pull a mark far out, and the centre too.", "Densities of states are of both spins, and are converged to about 5%, except beside narrow peaks and in dips. Those at the Fermi level are averaged over about 0.1 eV, so beside a steep edge they take in its tail.", "The rest of the states lies in shells that aren't named, such as most elements' outer s, or in no orbital, as between the atoms. Most metals' empty p shells aren't projected on, so their neighbours' counts and shares take in part of that weight.", "The d shells of La, Y and Sc are wide enough to take in part of the neighbours' states, so their weight in the filled states and at the Fermi level can be too high.", "The f shell of La is empty in the free atom, so its count is mixed in from other states, and its weight in the filled states and at the Fermi level depends much on the projection.", "The remaining notes are on the crystal's structure and ground state.", "r²SCAN can give a metal moments that are too large, or that the real one lacks, and can choose the wrong order."], "caution": "The crystal's structure or ground state is in some doubt; see the notes after the results.", "values": {"filled_shells": {"La 5d": {"electrons_per_atom": 2.7, "centre_eV": -1.03, "lower_mark_eV": -2.2, "upper_mark_eV": -0.3}, "La 4f": {"electrons_per_atom": 0.1, "centre_eV": -0.49, "lower_mark_eV": -1.3, "upper_mark_eV": -0.1}, "Y 4d": {"electrons_per_atom": 2.1, "centre_eV": -0.87, "lower_mark_eV": -2.0, "upper_mark_eV": -0.2}, "Sc 3d": {"electrons_per_atom": 1.7, "centre_eV": -0.74, "lower_mark_eV": -1.8, "upper_mark_eV": -0.2}}, "states_at_the_fermi_level_per_eV_per_atom": 1.01, "mean_states_per_eV_per_atom_in_ranges_from_the_fermi_level": {"−1.5 to 0 eV": 1.3, "−0.3 to 0 eV": 1.23, "0 to 0.3 eV": 0.97, "0 to 1.5 eV": 1.59}, "shares_at_the_fermi_level_percent": {"Sc 3d": 43, "Y 4d": 21, "La 5d": 19, "La 4f": 3, "the rest": 14}, "states_at_the_fermi_level_per_eV_per_atom_of_its_element": {"La 5d": 0.77, "La 4f": 0.13, "Y 4d": 0.84, "Sc 3d": 0.86}}, "structure": {"cell": {"a": 5.414, "b": 3.461, "c": 13.033}, "sites": [["La", "2a", 0, 0, 0], ["Y", "2b", 0.5, 0, 0.3338], ["Sc", "2a", 0, 0, 0.732], ["Sc", "2b", 0.5, 0, 0.6079]], "relaxed_in": "r²SCAN", "starting_structure": "a calculated one from the Alexandria database"}, "ground_state": {"method": "r²SCAN", "program": "our DFT code", "energy_above_hull_meV_per_atom": 71, "magnetic_order": "antiferromagnetic"}, "notes_on_the_results": {"notes": ["Within 1.5 eV of the Fermi level the density of states, per eV and atom and averaged over about 0.1 eV, is highest (2.46) at +1.40 eV. Within 1.5 eV of the Fermi level it is lowest (0.67) at −1.35 eV.", "The remaining notes are on the crystal's structure and ground state.", "In its magnetic order, a distortion strains the crystal by up to 0.3% and shifts atoms by up to 0.01 Å, which is averaged out in the structure that is given."]}, "run_times": {"this_property": ["Our DFT code, r²SCAN single point with density of states, 2 runs (8 atoms, 11×11×11 k-mesh, 20×20×20 k-mesh for the density of states, spin-polarised): 9.9 to 16 min each on 16 vCPUs (AMD EPYC)."]}}